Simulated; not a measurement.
{"formula": "Rb2KPuCl6", "space_group": "P2_1/c", "property": "electric field gradients and quadrupole couplings", "method": {"name": "r²SCAN+U (U = 1 eV on Pu)", "program": "dft", "known_error": "In our tests on 74 crystals, none a known magnet or with a U, 83 quadrupole couplings lay typically 10% from the measured ones, but small ones can be far off, and in four salts with nearly degenerate d orbitals Fe's Mössbauer splittings were mostly 1.6 to 3 times too large."}, "notes": ["The gradients are for atoms at rest. Vzz is the tensor's principal value of largest size. A coupling is the size of eQVzz/h, for the isotope's tabulated quadrupole moment Q (Stone, IAEA, INDC(NDS)-0833, 2021). A site's number counts its element's sites in the structure's order.", "Spin–orbit coupling is left out, which can move the gradients at and beside Pu. In our tests it moved some heavy elements' by next to nothing, and Bi's in Bi₂Se₃ by over half.", "The gradients are those of the magnetic state, whose order, uneven filling of the orbitals or slight distortion can give a site a gradient or an asymmetry that the structure's symmetry forbids. Where it makes a site's atoms differ, the largest is given. An NQR line leaves out the hyperfine field of that order, which would split it.", "The remaining notes are on the crystal's structure and ground state.", "With spin–orbit coupling a gap in r²SCAN+U is usually too narrow, so it needn't be nearer the real one than the gap without.", "r²SCAN+U can choose the wrong magnetic order, or give one to a crystal that really has none."], "caution": "Some of these results are doubtful; see the notes after them.", "structure": {"cell": {"a": 7.639, "b": 8.119, "c": 13.222, "beta": 124.1}, "sites": [["Rb", "4e", 0.2209, 0.0719, 0.7471], ["K", "2a", 0, 0, 0], ["Pu", "2d", 0.5, 0, 0.5], ["Cl", "4e", 0.1565, 0.1844, 0.4467], ["Cl", "4e", 0.2611, 0.7202, 0.4373], ["Cl", "4e", 0.3785, 0.0437, 0.2651]], "relaxed_in": "r²SCAN+U (U = 1 eV on Pu)", "starting_structure": "a calculated one from the Alexandria database"}, "values": {"sites": {"Rb": {"Vzz_1e21_V_per_m2": -1.82, "asymmetry": 0.79, "isotope": "87Rb", "quadrupole_coupling_size_MHz": 5.86, "highest_NQR_line_MHz": 3.22}, "K": {"Vzz_1e21_V_per_m2": 0.44, "asymmetry": 0.75, "isotope": "39K", "quadrupole_coupling_size_MHz": 0.638, "highest_NQR_line_MHz": 0.348}, "Pu": {"Vzz_1e21_V_per_m2": null}, "Cl1": {"Vzz_1e21_V_per_m2": 2.05, "asymmetry": 0.5, "Vzz_axis": "towards a neighbouring Pu", "isotope": "35Cl", "quadrupole_coupling_size_MHz": 4.04, "highest_NQR_line_MHz": 2.1}, "Cl2": {"Vzz_1e21_V_per_m2": 3.73, "asymmetry": 0.32, "Vzz_axis": "towards a neighbouring Pu", "isotope": "35Cl", "quadrupole_coupling_size_MHz": 7.36, "highest_NQR_line_MHz": 3.74}, "Cl3": {"Vzz_1e21_V_per_m2": 3.37, "asymmetry": 0.32, "Vzz_axis": "towards a neighbouring Pu", "isotope": "35Cl", "quadrupole_coupling_size_MHz": 6.65, "highest_NQR_line_MHz": 3.38}}}, "ground_state": {"method": "r²SCAN+U", "program": "dft", "energy_above_hull_meV_per_atom": 15, "magnetic_order": "ferromagnetic", "kind_of_order_is_decided_in_this_method": false}, "notes_on_the_results": {"notes": ["In 10²¹ V/m², Vzz comes out as +5.96 (asymmetry 0.87) at Pu. That isn't given as a value, since the f shell may be partly filled, and this calculation can't be relied on for which of its orbitals are filled.", "By Löwdin's projections, Cl1's p orbital along the axis of Vzz holds 1.84 electrons, and the two across it 1.89 each on average; Cl2's p orbital along the axis of Vzz holds 1.81 electrons, and the two across it 1.89 each on average; Cl3's p orbital along the axis of Vzz holds 1.81 electrons, and the two across it 1.89 each on average. These counts move charge from anions to cations, so they compare only between sites with like neighbours, and to about 0.03 electron. In our tests an imbalance of under 0.2 electron followed the gradient poorly.", "Where the asymmetry is near 1, Vzz's sign and axis say little.", "The remaining notes are on the crystal's structure and ground state.", "The ground state's moments on plutonium are the spins alone, without the orbital moments that spin–orbit coupling brings. The real moments on plutonium, and their order, may be quite different, or they may vanish.", "The magnetic order is undecided, since the lowest states are too close to rank with confidence. The spins lie 7.6 Å or more apart and hardly couple, so they would be paramagnetic at all but the lowest temperatures.", "The electrons with a U may settle in several states, and this is the lowest that a search found in this cell."]}, "run_times": {"this_property": ["r²SCAN+U single point with electric field gradients (20 atoms, 72 k-points, spin-polarised): 41 s on 16 vCPUs (AMD EPYC).", "r²SCAN+U single point (20 atoms, 72 k-points, spin-polarised): 51 s on 16 vCPUs (AMD EPYC).", "Together these used 25 vCPU-minutes."]}}